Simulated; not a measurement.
{"formula": "W2PdPt8", "space_group": "C2/m", "property": "electric field gradients and quadrupole couplings", "method": {"name": "r²SCAN", "program": "dft", "known_error": "These runs use's own PAW data, which differ from the ground state's."}, "notes": ["The gradients are for atoms at rest. Vzz is the tensor's principal value of largest size. A site's number counts its element's sites in the structure's order.", "Spin–orbit coupling is left out, which can move the gradients at and beside W and Pt. In our tests it moved some heavy elements' by next to nothing, and Bi's in Bi₂Se₃ by over half."], "caution": "Some of these results are doubtful; see the notes after them.", "structure": {"cell": {"a": 14.21, "b": 3.917, "c": 6.246, "beta": 104.88}, "sites": [["W", "4i", 0.2735, 0, 0.3586], ["Pd", "2a", 0, 0, 0], ["Pt", "4i", 0.0969, 0, 0.4588], ["Pt", "4i", 0.1833, 0, 0.9152], ["Pt", "4i", 0.358, 0, 0.8024], ["Pt", "4i", 0.4508, 0, 0.2729]], "relaxed_in": "r²SCAN", "starting_structure": "a calculated one from the Alexandria database"}, "values": {"sites": {"W": {"Vzz_1e21_V_per_m2": 3.96, "asymmetry": 0.35}, "Pd": {"Vzz_1e21_V_per_m2": null}, "Pt1": {"Vzz_1e21_V_per_m2": -4.85, "asymmetry": 0.78, "Vzz_axis": "along c"}, "Pt2": {"Vzz_1e21_V_per_m2": -2.8, "asymmetry": 0.82, "Vzz_axis": "at 62° to its shortest bond (to W)"}, "Pt3": {"Vzz_1e21_V_per_m2": 6.36, "asymmetry": 0.23, "Vzz_axis": "at 51° to its shortest bond (to W)"}, "Pt4": {"Vzz_1e21_V_per_m2": 6.49, "asymmetry": 0.28, "Vzz_axis": "along its bonds to Pt and W"}}}, "ground_state": {"method": "r²SCAN", "program": "dft", "energy_above_hull_meV_per_atom": 40, "magnetic_order": "none"}, "notes_on_the_results": {"notes": ["In 10²¹ V/m², Vzz comes out as +0.26 (asymmetry 0.38) at Pd. That isn't given as a value, since it changes much with the k-points.", "By Löwdin's projections in the DFT code, Pt1's d orbitals hold 8.88 electrons, and dxy + dx²−y² − (dxz + dyz)/2 − dz² is −0.07, with z along the axis of Vzz; Pt3's d orbitals hold 8.90 electrons, and dxy + dx²−y² − (dxz + dyz)/2 − dz² is +0.06, with z along the axis of Vzz; Pt4's d orbitals hold 8.98 electrons, and dxy + dx²−y² − (dxz + dyz)/2 − dz² is +0.08, with z along the axis of Vzz. These counts move charge from anions to cations, so they compare only between sites with like neighbours, and to about 0.03 electron. A positive imbalance makes Vzz more positive, but uneven p orbitals, which aren't counted, often outweigh it.", "The gradient at Pt1, Pt2, Pt3 and Pt4 is what is left of large parts that cancel.", "At W, a coarser mesh of k-points may change the gradient by up to a quarter, or by 0.04 × 10²¹ V/m² where it is small.", "We haven't compared a gradient at W, Pt1, Pt2, Pt3 and Pt4 with measurement, so the known error doesn't cover it.", "Where the asymmetry is near 1, Vzz's sign and axis say little."]}, "run_times": {"this_property": ["r²SCAN single point with electric field gradients (11 atoms, 1,250 k-points): 60 s on 16 vCPUs (Intel Xeon).", "r²SCAN single point with electric field gradients on a coarser k-mesh as a check (11 atoms, 600 k-points): 54 s on 4 vCPUs (Intel Xeon).", "r²SCAN single point (11 atoms, 600 k-points): 49 s on 16 vCPUs (Intel Xeon).", "Together these used 33 vCPU-minutes."]}}